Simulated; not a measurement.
{"formula": "Tl2CuMgCl5", "space_group": "Cmc2_1", "property": "orbital make-up of the electronic states", "method": {"name": "r²SCAN+rVV10, with Löwdin's projections of the states", "program": "our DFT code", "known_error": "In our tests on 61 crystals, our DFT code and VASP agreed within 0.05 eV on a centre and 1 point on a share nine times in ten, but another choice of orbitals often changes a share by 10 to 60% of itself, and typically moves a centre by 0.1 eV, or by 0.3 for an early metal's d and 0.7 for a metal's p."}, "notes": ["Our DFT code projects the states on free atoms' orbitals, made orthogonal by Löwdin's method, and our own script averages over energy, so counts and shares are approximate.", "A shell's centre is the mean energy of the middle 80% of its filled states, over all its element's atoms, and its marks are the means around their 10% and 90% points. Its count includes its share of the bonds, so a formally empty shell has one too.", "Energies are from the valence-band top, and states are counted down to −12 eV, or −17 for Tl 6s, Tl 6p and Cl 3p. A shell may have gaps between its marks, so its centre is a mean and needn't be a level. Weight in a distant band can pull a mark far out, and the centre too.", "The shares of the highest filled and the lowest empty state are means over any states that are degenerate with them. Those within 0.3 eV can differ, since a flatter band nearby can outweigh that state.", "The rest of the states lies in shells that aren't named, such as most elements' outer s, or in no orbital, as between the atoms. Most metals' empty p shells aren't projected on, so their neighbours' counts and shares take in part of that weight.", "These states are calculated without spin–orbit coupling, which would split Tl 6p.", "The remaining notes are on the crystal's structure and ground state.", "r²SCAN binds monovalent Cu in halides too weakly against divalent Cu and the metal, by 0.3 to 0.5 eV for each Cu atom in our tests against measurement. So it makes the real CuCl, CuBr and CuI unstable, and halides with less Cu too stable.", "r²SCAN+rVV10 puts Cu's and Ag's filled d levels too high, so such a compound's gap is typically 1 to 2 eV too narrow, and can close.", "With spin–orbit coupling a gap in r²SCAN+rVV10 is usually too narrow, so it needn't be nearer the real one than the gap without."], "structure": {"cell": {"a": 3.818, "b": 18.266, "c": 12.862}, "sites": [["Tl", "4a", 0, 0.1126, 0], ["Tl", "4a", 0, 0.1301, 0.3759], ["Cu", "4a", 0, 0.4444, 0.2438], ["Mg", "4a", 0, 0.2075, 0.6713], ["Cl", "4a", 0, 0.0683, 0.6467], ["Cl", "4a", 0, 0.2857, 0.0429], ["Cl", "4a", 0, 0.3067, 0.3036], ["Cl", "4a", 0, 0.3417, 0.6856], ["Cl", "4a", 0, 0.5001, 0.3964]], "relaxed_in": "r²SCAN+rVV10", "starting_structure": "a calculated one from the Alexandria database"}, "values": {"filled_shells": {"Tl 6s": {"electrons_per_atom": 1.9, "centre_eV": -4.74, "lower_mark_eV": -6.7, "upper_mark_eV": -2.2}, "Tl 6p": {"electrons_per_atom": 0.8, "centre_eV": null, "lower_mark_eV": null, "upper_mark_eV": -2.9}, "Cu 3d": {"electrons_per_atom": 9.8, "centre_eV": -0.83, "lower_mark_eV": -2.8, "upper_mark_eV": -0.3}, "Cl 3p": {"electrons_per_atom": 5.6, "centre_eV": -4.2, "lower_mark_eV": -5.8, "upper_mark_eV": -2.6}}, "shares_within_0.3_eV_of_the_valence_band_top_percent": {"Cu 3d": 78, "Cl 3p": 19, "the rest": 2}, "shares_within_0.3_eV_of_the_conduction_band_bottom_percent": {"Tl 6p": 80, "Cl 3p": 7, "Tl 6s": 1, "the rest": 12}, "shares_of_the_highest_filled_state_percent": {"Cu 3d": 76, "Cl 3p": 23, "the rest": 1}, "shares_of_the_lowest_empty_state_percent": {"Tl 6p": 81, "Cl 3p": 6, "the rest": 13}}, "ground_state": {"method": "r²SCAN+rVV10", "program": "our DFT code", "energy_above_hull_meV_per_atom": 32, "magnetic_order": "none"}, "notes_on_the_results": {"notes": ["Part of Tl 6p lies far down, among the s bands, which pull its lower mark down to −16.3 eV, and can pull its centre too, which comes out at −6.88 eV, so neither is given as a value."]}, "run_times": {"this_property": ["Our DFT code, r²SCAN+rVV10 single point with density of states (18 atoms, 147 k-points, 1,125-point k-mesh for the density of states): 3.5 min on 16 vCPUs (Intel Xeon)."]}}